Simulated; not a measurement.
{"formula": "Rb2CoMnSe4", "space_group": "Fddd", "property": "magnetic ground state among collinear orders", "method": {"name": "r²SCAN+rVV10", "program": "dft", "known_error": "On metals of V to Ni other than oxides and halides in our tests, it told rightly whether a magnet has a net moment or is an antiferromagnet in 82 of 96, made strong magnets' net moments 14% too large on average, and gave moments to 13 of 22 that have no magnetic order. Its competing phases and elements may have used any of our builds. Put on one zero, their energies agreed within 0.13 meV per atom in nine of ten, but about one magnetic run in fifty ended in another state."}, "notes": ["The moments are spins alone, and a site's is that within a sphere whose radius is about 0.4 of its atom's shortest bond.", "The polarisation is averaged over about 0.1 eV, and is negative since it favours the spin of the negative moments.", "Without a U, r²SCAN+rVV10 can turn an insulating sulfide or selenide with moments into a metal, as r²SCAN did GaV₄S₈ in our tests, though most such metals had no gap in HSE06 either.", "r²SCAN+rVV10 can give a metal moments that are too large, or that the real one lacks, and can choose the wrong order."], "caution": "Some of these results are doubtful; see the notes after them.", "structure": {"origin_choice": 2, "cell": {"a": 5.626, "b": 13.625, "c": 23.826}, "sites": [["Rb", "16g", 0.125, 0.125, 0.4455], ["Co", "8a", 0.125, 0.125, 0.125], ["Mn", "8b", 0.125, 0.125, 0.625], ["Se", "32h", 0.1305, 0.2762, 0.9305]], "relaxed_in": "r²SCAN+rVV10", "starting_structure": "a calculated one from the Alexandria database"}, "values": {"magnetic_order": "ferrimagnetic", "kind_of_order_is_decided_in_this_method": false, "net_moment_μB_per_formula_unit": 0.0, "site_moments_μB": {"Co": 2.41, "Mn": -3.4, "Se": 0.17}, "spin_polarisation_at_fermi_level_percent": -100, "whole_band_gap_of_the_insulating_spin_eV": 2.53, "list_of_orders": [{"order": "the ground state's order (spins opposed in all of the Co–Mn pairs at 2.81 Å, all at 6.81 Å and none of the Co–Co pairs at 7.00 Å)", "energy_meV_per_magnetic_atom": -282}, {"order": "spins opposed in all of the Co–Mn pairs at 2.81 Å, all at 6.81 Å and half of the Co–Co pairs at 7.00 Å", "energy_meV_per_magnetic_atom": -280}, {"order": "spins opposed in all of the Co–Mn pairs at 2.81 Å, all at 6.81 Å and all of the Co–Co pairs at 7.00 Å", "energy_meV_per_magnetic_atom": -273}, {"order": "parallel spins", "energy_meV_per_magnetic_atom": 0}]}, "ground_state": {"method": "r²SCAN+rVV10", "program": "dft", "energy_above_hull_meV_per_atom": 35}, "notes_on_the_results": {"notes": ["Another order lies about as low in the rougher runs, and the net moment is small, so the kind of order isn't decided.", "By their coarse meshes of k-points, the list's energies can be several meV off.", "Spins are opposed in all of the Co–Mn pairs at 2.81 Å.", "This is the lowest state found from 22 collinear starts. The list's distances and energies, per Co or Mn atom, are from rougher runs with fewer k-points, on one structure close to the final one. With the two compared states relaxed and with the full k-points, this state lies 207 meV per Co or Mn atom below parallel spins. The list leaves out further states, from −272 up.", "It is a half-metal, with its gap in the spin of the positive moments."]}}